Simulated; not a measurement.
{"subject": "Zn₂SnO₄ with Sb on 3.12% of the Zn sites (7.7×10²⁰ cm⁻³)", "series": ["Dopants on 3.12% of the Zn sites of Zn₂SnO₄ (7.7×10²⁰ cm⁻³)", "Sb on Zn in Zn₂SnO₄"], "host": {"name": "Zn₂SnO₄", "space_group": "P4_122", "conventional_vectors_ang": {"a": [6.133, 0.0, 0.0], "b": [0.0, 6.133, 0.0], "c": [0.0, 0.0, 8.615]}, "about": "Its lattice was relaxed beforehand in our DFT code, with r²SCAN. It's an inverse spinel with its octahedral Zn and Sn ordered.", "conduction_edge_at": "Γ", "valence_edge_at": "0.56 of the way from Γ to Z"}, "cell": {"about": "One neutral dopant in a periodic cell with the undoped lattice, so the dopants form an ordered array, all of them substitutional, with no pairs, clusters or compensating defects. It doesn't show whether so much can be dissolved, or how much of it would be active in a real sample. In particular, one neutral dopant can't form a negative DX centre by taking another's electron.", "formula": "Zn31Sn16O64Sb", "nearest_dopants_apart_ang": 12.2, "vectors_ang": [[6.133, 6.133, 8.615], [6.133, -6.133, -8.615], [-6.133, 6.133, -8.615]]}, "structure": {"method": "r²SCAN in VASP 6.6.1 (our patched build), on a k-mesh of 3×3×3, through Γ, with our own optimiser. PBEsol first relaxed 12 starts with no symmetry in a cell of 56 atoms: the dopant on each of the 2 distinct sites, and on the best one or two, with its neighbours moved out or in, with a bond broken in either of two ways, and shaken. r²SCAN then relaxed the lowest few there, each with the symmetry that it nearly had, and the best once more with no symmetry and a bond stretched. That search was repeated in a cell of 28 atoms, where free electrons cost more, and its best form, if new, was tried too. The lowest, and up to five others that might be lower at this concentration, were then relaxed in this cell. A form with less symmetry is taken only if it's lower by about 0.03 eV. In r²SCAN, a dopant whose valence differs from the replaced atom's began with a moment, and unless one is given lost it, or was lower without it. A hybrid's own relaxation, which wasn't run, might trap a carrier that this leaves free.", "known_error": "The search can miss a lower form for a dopant with two or more spare electrons. ", "site": "Zn 4c, beside 4 O", "point_group": "2", "keeps_the_site's_symmetry": true, "dopant's_move_ang": 0.04, "bonds_ang": ["O 2.072", "O 2.072", "O 2.178", "O 2.178"], "the_replaced_atom's_bonds_ang": ["O 1.973", "O 1.973", "O 2.016", "O 2.016"], "atoms_near_the_dopant_ang": ["Sb 0.000 0.000 0.000", "O -0.061 -1.722 1.150", "O -1.722 -0.061 -1.151", "O 1.772 -0.080 -1.264", "O -0.080 1.772 1.264", "O 2.931 1.606 0.979", "O 1.606 2.931 -0.979", "O 2.950 -1.637 1.020", "O -1.637 2.950 -1.020", "O 1.316 0.013 3.307", "O 0.013 1.316 -3.307", "Sn 1.512 -3.074 1.091", "Sn -3.074 1.512 -1.091", "O -1.514 0.002 3.272", "O 0.002 -1.514 -3.272", "Zn -1.630 -3.049 1.093", "Zn -3.049 -1.631 -1.092", "Zn -1.587 -0.222 -3.281", "Zn -0.222 -1.587 3.281", "Sn 1.540 -0.165 -3.320", "Sn -0.165 1.540 3.320", "Sn 3.166 1.504 -1.099", "Sn 1.504 3.166 1.099", "O 1.617 -3.168 -0.983", "O -3.168 1.617 0.983", "O -1.646 -3.145 -1.021", "O -3.145 -1.646 1.022", "Zn 2.994 -0.025 2.170", "Zn -0.025 2.994 -2.170", "Zn 3.230 -1.597 -1.104", "Zn -1.597 3.230 1.104", "Zn -0.026 -3.154 -2.159", "Zn -3.154 -0.026 2.159"], "other_forms": [{"energy_over_it_eV": 0.4, "site": "Zn 4a, beside 6 O", "point_group": "2", "keeps_the_site's_symmetry": true, "dopant's_move_ang": 0.07, "bonds_ang": ["O 2.115", "O 2.115", "O 2.254", "O 2.254", "O 2.422", "O 2.422"]}]}, "lattice_strain": {"method": "r²SCAN in VASP 6.6.1 (our patched build): the doped cell's stress, less the undoped cell's and corrected for the plane waves' cutoff and the forces left on its atoms, over the host's stiffness. This is the strain that would free the cell, to first order, averaged over the dopant's orientations. It includes the free carriers' own effect. The bands below are at the undoped lattice, and the gap's further change is the undoped host's under this strain, in r²SCAN.", "known_error": "Against measured lattices, for 17 dopants in Si, Ge, diamond, GaAs, GaSb and two oxides, the median error in the strain over the dopants' density was 0.25 Å³, or 9%, with every sign right, which passed our check. In those oxides, Nb's in SrTiO₃ was 1% too large, and Sn's in In₂O₃ 37% too small. It has no layered host.", "mean_linear_strain_percent": 0.431, "by_axis_percent": {"across c": 0.404, "along c": 0.485}, "linear_strain_over_the_dopants'_density_ang3": 5.59, "gap's_further_change_eV": -0.055}, "bands": {"method": "Each method is a self-consistent run in VASP 6.6.1 (our patched build) on the structure above, with a Gaussian smearing of 0.08 eV and no spin–orbit coupling. Our own script unfolds its orbitals by projecting them on the host's Bloch states. A doped cell's band edge is where most of the weight of the host's edge state has gone, so the dopant's own states may lie in the gap beyond it. Where the dopant splits degenerate states, an edge or valley is the mean of those that fold onto one k-point of the cell. Changes are from the same cell with no dopant, and an edge's own shift is against the mean potential at the cores of the host's atoms beyond the dopant's neighbours. A share on an atom is that of the weight within all the atoms' spheres. Carriers count as free where over half of their orbital (or 35%, if that gives a whole number of them) lies on the host's few states nearest the edge, or nearly all on its nearest dozen, and the edge itself holds some. Two filled orbitals that share one such state evenly count as one. The plane waves reach 430 eV, with the PAW files O_GW, Sb_GW, Sn_d and Zn_GW. The undoped host's Fermi surface for that many carriers comes from fine k-meshes of its primitive cell, in the same method, at 0 K, and gives the rigid bands' values. The unfolded band's shift and slope at one pair of k-points then give the values with the dopant, and those with the same carriers in a uniform background in its place. Those points lie away from the array's Bragg planes, on HSE06's surface for the nearest of 0.5, 1, 2 or 3 carriers in the cell. An ordered array also slows an orbital just by mixing in the host's states that it folds nearby, as a random alloy wouldn't. So the slope is divided by that which the same mixture of up to 14 of the nearest would have in the rigid bands. The Fermi level and the edges keep the array's repulsion between those states, except among nearly level ones, whose mean is taken. The optical mass is ne²/ε₀ωp², with ωp unscreened, so a measured plasma edge lies lower by about √ε∞. It has no enhancement by phonons. None of these functionals has the carriers' dynamical screening, which narrows a real doped crystal's gap, and only the hybrid has part of their exchange. The absorption edge is the lowest vertical transition that the carriers don't block, whether or not it's allowed, with no excitons or band tails. The band that holds no carriers is taken to shift as its edge does. The array folds host states near the conduction edge onto each other, and the dopant's self-consistent potential mixes them. The scattering potential is the root-mean-square matrix element between those that first become nearly level, about 1.11 eV from the edge and 0.63 Å⁻¹ apart, times the cell's volume. Where a second band is nearly level at the same wavevector, the mean includes the element with it too, which may be zero by symmetry. In the Born approximation the rate of scattering between them goes as its square. It isn't a mobility, and says nothing of scattering between other states. It's left out where the dopant mixes them strongly with further levels. Levels are from the doped cell's valence edge, and their ranges are over the k-points that were run. The dopant's own are the states with over a quarter of their weight on it, within the energies that were looked at.", "known_error": "The masses missed our check against measured plasma energies: for 10 pairs of host and dopant, HSE06's median error was 32%, and the meta-GGAs' 19 to 34%. In HSE06, Mo in In₂O₃ got no mass, and counts as a miss. P in Ge was within 1%, Sn in In₂O₃ about 10% too light, C in GaAs 45% too heavy, and Nb in SrTiO₃ 65% too light. Two labs' masses for Al in ZnO themselves differ by a factor of 1.8. The rise of the absorption edge, or of the Fermi level over the valence edge, missed our check: for 10 donors in oxides and GaN, HSE06's was always above the measured one, by a median of 0.24 eV, or 82%, and the meta-GGAs' by 0.23 to 0.29 eV. It had the right order in 39 of the 41 pairs of one lab's samples that differ by over 0.05 eV. The gap's narrowing by carriers missed our check: for Si in β-Ga₂O₃ and Zn in GaAs, HSE06 gave only about 12% of that inferred from measurements, and the meta-GGAs about 5%. Which of a dopant's carriers are bound, and its own levels, weren't checked against measurements, and one dopant in a cell can't be a mixture of charge states. Mo on 6.25% of In₂O₃'s In sites has no free electrons here in HSE06, though measured Mo-doped films have 2 to 5×10²⁰ cm⁻³. In our tests on F in ZnO and Al in Si, a cutoff of 620 eV with finer grids moved the meta-GGAs' change of gap, Fermi level and mass by at most 1%. For Al in 54 atoms of Si, a finer k-mesh moved HSE06's by 3%, 1% and under 1%. The array's shape matters. For 147 dopants in two shapes of cell, scaled to one concentration, r²SCAN's change of gap differed by a median of 0.012 eV (28% of it), and for one in ten by over 0.04 eV, or more than its own size. Between two shapes of cell, for 120 donors and acceptors in r²SCAN, the dopant's effect on the Fermi level differed by a median of 0.006 eV (2% of its depth), and for one in ten by over 0.04 eV (9%). Its effect on the mass differed by under 4% of the mass for nine in ten. ", "r²SCAN, a meta-GGA": {"k_mesh": "3×3×3, through Γ", "spin": "It was run without spin.", "outcome": "Each dopant gives 1 free electron to the host's conduction band, or 7.7×10²⁰ cm⁻³.", "undoped_gap_eV": 2.006, "gap_change_eV": 0.333, "conduction_edge": {"shift_eV": 0.303, "weight_kept_percent": 72, "on_the_dopant_percent": 7.3, "split_between": [{"shift_eV": -1.33, "weight_percent": 26}, {"shift_eV": 0.303, "weight_percent": 72}]}, "valence_edge": {"shift_eV": -0.029, "weight_kept_percent": 97, "on_the_dopant_percent": 0.0}, "free_electrons": {"with_the_dopant": {"fermi_level_above_the_conduction_edge_eV": 0.737, "fermi_level_above_the_valence_edge_eV": 3.076, "absorption_edge's_rise_eV": 1.062, "optical_mass_in_electron_masses": 0.441, "unscreened_plasma_energy_eV": 1.55}, "undoped_in_a_uniform_background": {"gap_change_eV": -0.01, "fermi_level_above_the_conduction_edge_eV": 0.969, "absorption_edge's_rise_eV": 0.952, "optical_mass_in_electron_masses": 0.398, "unscreened_plasma_energy_eV": 1.64}, "undoped_with_rigid_bands": {"fermi_level_above_the_conduction_edge_eV": 0.966, "absorption_edge's_rise_eV": 0.959, "optical_mass_in_electron_masses": 0.399, "optical_mass_by_axis": {"across c": 0.396, "along c": 0.403}, "unscreened_plasma_energy_eV": 1.63, "states_at_the_fermi_level_per_eV_cm3": 1.5e+21}, "rigid_bands'_change_with_spin_orbit_coupling": {"fermi_level's_depth_eV": 0.0, "optical_mass_percent": 0}}, "band_at_the_fermi_surface": {"slope_over_the_undoped_band's": 0.9, "with_only_the_seven_nearest_put_down_to_the_array": 0.9, "with_the_array's_own_slowing": 0.81, "weight_kept_percent": 86, "on_the_dopant_percent": 2.8, "mostly_in_its_shell": "s", "on_the_replaced_atom_when_undoped_percent": 1.0}, "scattering_potential_for_electrons_eV_ang3": 190.0, "impurity_bands_in_the_gap": [{"mean_eV": 0.96, "range_eV": [0.71, 1.02], "filled_percent": 100, "on_the_dopant_percent": 27, "on_its_neighbours_percent": 47, "can_hold_electrons": 2}], "dopant's_own_levels": [{"shell": "s", "lies": "in the gap", "mean_eV": 0.96, "range_eV": [0.71, 1.02], "filled_percent": 100, "on_the_dopant_percent": 27}, {"shell": "p", "lies": "in the conduction band", "mean_eV": 4.78, "range_eV": [4.54, 5.04], "filled_percent": 0, "on_the_dopant_percent": 32}], "energies_looked_at_eV": [-1.2, 5.8], "notes": ["The dopant's effect on the Fermi level's depth is uncertain. Against the uniform background it's -0.23 eV by the sampled k-points, but -0.19 eV by the two cells' own k-meshes, of a depth of 0.74 eV."]}, "TASK, a meta-GGA made for band gaps": {"k_mesh": "3×3×3, through Γ", "spin": "It was run without spin.", "outcome": "Each dopant gives 1 free electron to the host's conduction band, or 7.7×10²⁰ cm⁻³.", "undoped_gap_eV": 2.894, "gap_change_eV": 0.224, "conduction_edge": {"shift_eV": 0.193, "weight_kept_percent": 82, "on_the_dopant_percent": 4.0, "split_between": [{"shift_eV": -2.047, "weight_percent": 16}, {"shift_eV": 0.193, "weight_percent": 82}]}, "valence_edge": {"shift_eV": -0.031, "weight_kept_percent": 97, "on_the_dopant_percent": 0.0}, "free_electrons": {"with_the_dopant": {"fermi_level_above_the_conduction_edge_eV": 0.727, "fermi_level_above_the_valence_edge_eV": 3.845, "absorption_edge's_rise_eV": 0.941, "optical_mass_in_electron_masses": 0.456, "unscreened_plasma_energy_eV": 1.53}, "undoped_in_a_uniform_background": {"gap_change_eV": -0.028, "fermi_level_above_the_conduction_edge_eV": 0.893, "absorption_edge's_rise_eV": 0.855, "optical_mass_in_electron_masses": 0.414, "unscreened_plasma_energy_eV": 1.6}, "undoped_with_rigid_bands": {"fermi_level_above_the_conduction_edge_eV": 0.888, "absorption_edge's_rise_eV": 0.878, "optical_mass_in_electron_masses": 0.416, "optical_mass_by_axis": {"across c": 0.414, "along c": 0.421}, "unscreened_plasma_energy_eV": 1.6, "states_at_the_fermi_level_per_eV_cm3": 1.6e+21}}, "band_at_the_fermi_surface": {"slope_over_the_undoped_band's": 0.91, "with_only_the_seven_nearest_put_down_to_the_array": 0.91, "with_the_array's_own_slowing": 0.83, "weight_kept_percent": 88, "on_the_dopant_percent": 2.6, "mostly_in_its_shell": "p", "on_the_replaced_atom_when_undoped_percent": 1.0}, "scattering_potential_for_electrons_eV_ang3": 180.0, "impurity_bands_in_the_gap": [{"mean_eV": 1.06, "range_eV": [0.88, 1.11], "filled_percent": 100, "on_the_dopant_percent": 28, "on_its_neighbours_percent": 49, "can_hold_electrons": 2}], "dopant's_own_levels": [{"shell": "s", "lies": "in the gap", "mean_eV": 1.06, "range_eV": [0.88, 1.11], "filled_percent": 100, "on_the_dopant_percent": 28}, {"shell": "p", "range_at_its_few_k_points_eV": [4.87, 5.76], "on_the_dopant_percent": 31}], "energies_looked_at_eV": [-1.2, 6.6], "notes": ["The dopant's effect on the Fermi level's depth is uncertain. Against the uniform background it's -0.17 eV by the sampled k-points, but -0.13 eV by the two cells' own k-meshes, of a depth of 0.73 eV.", "Its k-mesh is too coarse to give a wide band's mean level or filling, and may part one such band into several entries."]}, "LAK, a meta-GGA made for gaps and bonding": {"k_mesh": "3×3×3, through Γ", "spin": "It was run without spin.", "outcome": "Each dopant gives 1 free electron to the host's conduction band, or 7.7×10²⁰ cm⁻³.", "undoped_gap_eV": 2.267, "gap_change_eV": 0.318, "conduction_edge": {"shift_eV": 0.289, "weight_kept_percent": 76, "on_the_dopant_percent": 6.6, "split_between": [{"shift_eV": -1.491, "weight_percent": 23}, {"shift_eV": 0.289, "weight_percent": 75}]}, "valence_edge": {"shift_eV": -0.029, "weight_kept_percent": 97, "on_the_dopant_percent": 0.0}, "free_electrons": {"with_the_dopant": {"fermi_level_above_the_conduction_edge_eV": 0.735, "fermi_level_above_the_valence_edge_eV": 3.32, "absorption_edge's_rise_eV": 1.047, "optical_mass_in_electron_masses": 0.441, "unscreened_plasma_energy_eV": 1.55}, "undoped_in_a_uniform_background": {"gap_change_eV": -0.004, "fermi_level_above_the_conduction_edge_eV": 0.947, "absorption_edge's_rise_eV": 0.937, "optical_mass_in_electron_masses": 0.399, "unscreened_plasma_energy_eV": 1.63}, "undoped_with_rigid_bands": {"fermi_level_above_the_conduction_edge_eV": 0.945, "absorption_edge's_rise_eV": 0.939, "optical_mass_in_electron_masses": 0.399, "optical_mass_by_axis": {"across c": 0.398, "along c": 0.403}, "unscreened_plasma_energy_eV": 1.63, "states_at_the_fermi_level_per_eV_cm3": 1.5e+21}}, "band_at_the_fermi_surface": {"slope_over_the_undoped_band's": 0.91, "with_only_the_seven_nearest_put_down_to_the_array": 0.9, "with_the_array's_own_slowing": 0.82, "weight_kept_percent": 87, "on_the_dopant_percent": 2.8, "mostly_in_its_shell": "p", "on_the_replaced_atom_when_undoped_percent": 1.1}, "scattering_potential_for_electrons_eV_ang3": 200.0, "impurity_bands_in_the_gap": [{"mean_eV": 1.03, "range_eV": [0.8, 1.09], "filled_percent": 100, "on_the_dopant_percent": 29, "on_its_neighbours_percent": 47, "can_hold_electrons": 2}], "dopant's_own_levels": [{"shell": "s", "lies": "in the gap", "mean_eV": 1.03, "range_eV": [0.8, 1.09], "filled_percent": 100, "on_the_dopant_percent": 29}, {"shell": "p", "range_at_its_few_k_points_eV": [4.45, 5.3], "on_the_dopant_percent": 32}], "energies_looked_at_eV": [-1.2, 6.1], "notes": ["The dopant's effect on the Fermi level's depth is uncertain. Against the uniform background it's -0.21 eV by the sampled k-points, but -0.17 eV by the two cells' own k-meshes, of a depth of 0.74 eV.", "Its k-mesh is too coarse to give a wide band's mean level or filling, and may part one such band into several entries."]}, "no_result": {"HSE06": "It wasn't run in this cell."}, "agreement": "The methods agree on the number of free carriers. At the undoped lattice the gap widens in r²SCAN, TASK and LAK. Against the rigid bands', the optical mass rises in r²SCAN, TASK and LAK."}, "run_times": ["PBEsol relaxation of a doped cell in VASP, 24 runs (28 to 56 atoms): 55 to 730 s each on 8 vCPUs (AMD EPYC, Intel Xeon).", "r²SCAN relaxation of a doped cell in VASP, 8 runs (28 to 112 atoms): 861 to 10,011 s each on 32 vCPUs (AMD EPYC, Intel Xeon).", "r²SCAN relaxation of a doped cell in VASP, 4 runs (28 atoms): 480 to 4,787 s each on 16 vCPUs (AMD EPYC).", "r²SCAN bands of the doped cell in VASP (112 atoms): 3,131 s on 32 vCPUs (Intel Xeon).", "r²SCAN bands of the undoped cell in VASP (112 atoms): 1,622 s on 32 vCPUs (AMD EPYC).", "r²SCAN bands of the undoped cell with carriers in a uniform background in VASP (112 atoms): 1,968 s on 32 vCPUs (AMD EPYC).", "TASK bands of the doped cell in VASP (112 atoms): 2,349 s on 32 vCPUs (Intel Xeon).", "TASK bands of the undoped cell in VASP (112 atoms): 1,733 s on 32 vCPUs (Intel Xeon).", "TASK bands of the undoped cell with carriers in a uniform background in VASP (112 atoms): 1,496 s on 32 vCPUs (Intel Xeon).", "LAK bands of the doped cell in VASP (112 atoms): 2,109 s on 32 vCPUs (AMD EPYC).", "LAK bands of the undoped cell in VASP (112 atoms): 1,839 s on 32 vCPUs (AMD EPYC).", "LAK bands of the undoped cell with carriers in a uniform background in VASP (112 atoms): 2,019 s on 32 vCPUs (AMD EPYC).", "r²SCAN stress of the doped cell in VASP (112 atoms): 2,729 s on 32 vCPUs (Intel Xeon).", "r²SCAN stress of the undoped cell in VASP (112 atoms): 1,840 s on 32 vCPUs (Intel Xeon)."]}